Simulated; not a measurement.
{"formula": "K2Sb2SeS3", "space_group": "P1", "property": "relaxed structure and formation energy", "method": {"name": "r²SCAN+rVV10", "program": "dft"}, "notes": ["A learned potential took the relaxation's first steps, and DFT finished it. No distortion of lower symmetry was looked for, except any that an order of spins or orbitals brings, so the crystal may be unstable against one.", "The values with spin–orbit coupling rest on a further run, with no atom moved. All the others leave it out.", "The hull is built from a list of measured and predicted phases of these elements, in the same method. Most of those were relaxed by a learned potential and then loosely by DFT, which in a few left the potential's cell as it was.", "A label such as K1 counts that element's sites, in the structure's order.", "The formation energy is relative to bcc K, rhombohedral Sb, trigonal Se and orthorhombic S₈.", "Our list of phases has no other structure of this formula, so none was compared.", "The gap in r²SCAN+rVV10 is typically 20 to 30% too narrow, by our tests."], "structure": {"cell": {"a": 6.28, "b": 6.396, "c": 6.95, "alpha": 112.73, "beta": 110.65, "gamma": 91.19}, "sites": [["K", "1a", 0, 0, 0], ["K", "1a", 0.2871, 0.7205, 0.5068], ["Sb", "1a", 0.5465, 0.4517, 0.9992], ["Sb", "1a", 0.7295, 0.2581, 0.483], ["Se", "1a", 0.9428, 0.4864, 0.9687], ["S", "1a", 0.362, 0.2305, 0.5257], ["S", "1a", 0.5062, 0.081, 0.0167], ["S", "1a", 0.767, 0.6306, 0.4644]], "relaxed_in": "r²SCAN+rVV10", "before_relaxation": {"source": "a calculated one from the Open Quantum Materials Database", "space_group": "P1", "cell": {"a": 6.401, "b": 6.574, "c": 7.044, "alpha": 111.84, "beta": 110.5, "gamma": 92.95}, "sites": [["K", "1a", 0, 0, 0], ["K", "1a", 0.2878, 0.7208, 0.5107], ["Sb", "1a", 0.5451, 0.4374, 0.9989], ["Sb", "1a", 0.7244, 0.2671, 0.4906], ["Se", "1a", 0.9402, 0.487, 0.9706], ["S", "1a", 0.3587, 0.2316, 0.5299], ["S", "1a", 0.5097, 0.0756, 0.0222], ["S", "1a", 0.7604, 0.6285, 0.4614]]}}, "values": {"formation_energy_eV_per_atom": -0.851, "energy_above_hull_meV_per_atom": 4, "cohesive_energy_eV_per_atom": 3.27, "band_gap_eV": 1.57, "gap_is_direct": false, "least_direct_gap_eV": 1.68, "density_g_per_cm3": 3.48, "volume_Å3_per_atom": 29.62, "magnetic_order": "none", "formation_energy_with_spin_orbit_eV_per_atom": -0.846, "band_gap_with_spin_orbit_eV": 1.54, "least_direct_gap_with_spin_orbit_eV": 1.58, "dimensions_of_bonding": 3, "is_polar": true, "nearest_neighbours_Å": {"Sb–S": 2.43, "Sb–Se": 2.58, "K–S": 3.14}, "neighbours": {"K1": "4 S at 3.16 to 3.29 Å and 2 Se at 3.21 and 3.22 Å", "K2": "5 S at 3.14 to 3.23 Å and 1 Se at 3.28 Å", "Sb1": "3 S (1 at 2.43, 1 at 2.76 and 1 at 2.80 Å) and 1 Se at 2.58 Å [SbS₃Se, all to one side, with angles of 85 to 173°]", "Sb2": "3 S (1 at 2.44, 1 at 2.45 and 1 at 2.76 Å, the nearest two 103° apart) and 1 Se at 2.87 Å [SbS₃Se, all to one side, with angles of 85 to 174°]", "Se": "2 Sb at 2.58 and 2.87 Å (91° apart) and 3 K (1 at 3.21, 1 at 3.22 and 1 at 3.28 Å)", "S1, S2 and S3": "2 Sb (1 at 2.43 to 2.45 and 1 at 2.76 to 2.80 Å) (95 to 96° apart) and 3 K at 3.14 to 3.29 Å"}, "shortest_distances_of_other_pairs_Å": {"Sb–Sb": 3.84}, "lowest_mixture_of_other_formulas": [{"formula": "KSbS2", "space_group": "C2/c", "share_of_atoms": 0.75, "formation_energy_eV_per_atom": -0.869, "structure_is_from": "the Materials Project"}, {"formula": "KSbSe2", "space_group": "P-1", "share_of_atoms": 0.25, "formation_energy_eV_per_atom": -0.814, "structure_is_from": "the Materials Project"}], "energy_above_that_mixture_meV_per_atom": 4}, "notes_on_the_results": {"notes": ["Through its 1 Se and 3 S, each Sb shares edges with 2 Sb. That count leaves out K.", "No moments survive from a start with parallel spins.", "The band gap is indirect, from the zone-boundary point k = (0.5, −0.5, 0) to a point near k = (0.51, 0.52, −0.3). The least direct gap lies at a point near k = (−0.51, 0.49, 0.07). Here k is in the reciprocal axes of the conventional cell."], "on_the_method": {"known_error": "On compounds with a large volume per atom in our tests, it missed measured formation enthalpies by 0.06 eV per atom and volumes by 1.7% on average. Its competing phases and elements may have used any of our builds. Put on one zero, their energies agreed within 0.13 meV per atom in nine of ten, but about one magnetic run in fifty ended in another state."}}, "run_times": {"relaxation_and_ground_state": ["The learned potential PET-MAD, first guess at the structure, which DFT may not use (8 atoms): 13 s on 4 vCPUs (AMD EPYC).", "r²SCAN+rVV10 single point, 2 runs (8 atoms): 14 s (36 k-points) and 46 s (48 k-points, spin-polarised) on 4 vCPUs (Intel Xeon).", "r²SCAN+rVV10 single point (8 atoms, 180 k-points): 6 s on 16 vCPUs (AMD EPYC).", "r²SCAN+rVV10 relaxation (8 atoms, 48 k-points, 8 steps): 16 s on 16 vCPUs (Intel Xeon).", "r²SCAN+rVV10 single point with band energies, 2 runs (8 atoms, 48 k-points): 17 s (bands at 81 k-points) and 20 s (bands at 156 k-points) on 16 vCPUs.", "r²SCAN+rVV10 single point with band energies, 2 runs (8 atoms, 48 k-points): 17 s (bands at 15 k-points) and 30 s (bands at 45 k-points) on 4 vCPUs (Intel Xeon).", "r²SCAN+rVV10+SOC single point with band energies (8 atoms, 36 k-points, bands at 15 k-points): 14 s on 16 vCPUs (Intel Xeon).", "Together these used 27 vCPU-minutes."]}}